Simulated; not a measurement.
{"formula": "KNa2CrF6", "space_group": "P2_1/c", "property": "band gap", "method": {"name": "HSE06, without phonons or spin–orbit coupling", "program": "dft", "known_error": "In our tests on 44 magnetic insulators of 3d metals, HSE06 missed the measured gap, mostly an edge of absorption, by 0.7 eV on average, and was usually too wide."}, "notes": ["The least direct gap is taken within one spin.", "Excitations within a partly filled d shell can absorb light far below this gap.", "Coordinates of k are in the reciprocal axes of the conventional cell.", "The remaining notes are on the crystal's structure and ground state.", "r²SCAN+U can choose the wrong magnetic order, or give one to a crystal that really has none."], "caution": "The crystal's structure or ground state is in some doubt; see the notes after the results.", "values": {"band_gap_eV": 6.04, "gap_type": "indirect, but nearly direct", "valence_top_at": "zone-boundary point k = (0.5, 0, 0)", "conduction_bottom_at": "zone-boundary point k = (0, 0.5, 0.5)", "least_direct_gap_eV": 6.06, "least_direct_gap_at": "zone-boundary point k = (0.5, 0, 0)", "sizes_of_the_largest_moments_within_atomic_spheres_μB": {"Cr": 2.42}}, "structure": {"cell": {"a": 5.618, "b": 6.071, "c": 9.848, "beta": 123.82}, "sites": [["K", "2a", 0, 0, 0], ["Na", "4e", 0.2148, 0.0282, 0.7166], ["Cr", "2d", 0.5, 0, 0.5], ["F", "4e", 0.1835, 0.1463, 0.4796], ["F", "4e", 0.2382, 0.7369, 0.8735], ["F", "4e", 0.4313, 0.1376, 0.3049]], "relaxed_in": "r²SCAN+U (U = 1 eV on Cr)", "starting_structure": "a calculated one from the Alexandria database"}, "ground_state": {"method": "r²SCAN+U", "program": "dft", "energy_above_hull_meV_per_atom": 46, "band_gap_eV": 4.26, "magnetic_order": "ferromagnetic", "kind_of_order_is_decided_in_this_method": false}, "notes_on_the_results": {"notes": ["Both edges belong to the majority spin.", "The remaining notes are on the crystal's structure and ground state.", "The magnetic order is undecided, since the lowest states are too close to rank with confidence."]}, "run_times": {"this_property": ["HSE06 single point with band energies (20 atoms, 24 k-points, bands at 7 k-points, spin-polarised): 37 s on 16 vCPUs (Intel Xeon)."]}}